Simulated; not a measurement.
{"formula": "RbF", "space_group": "Fm-3m", "property": "relaxed structure and ground state", "method": {"name": "PBEsol", "program": "dft", "in_general": "The crystal is relaxed with density functional theory in a plane-wave PAW code, using PBEsol, a GGA functional, with spin. DFT starts from a learned potential's guess (PET-MAD or PET-OMat) where that lies near the starting structure, and from the starting structure too where the guess goes far. A few collinear magnetic orders are tried wherever a moment survives, and the relaxation keeps the starting symmetry unless such an order lowers it. All this is at 0 K, for perfectly ordered crystals, without zero-point energy, spin–orbit coupling, a Hubbard U or long-range dispersion forces."}, "values": {"volume_Å3_per_atom": 22.06, "density_g_per_cm3": 3.93, "formation_energy_eV_per_atom": -2.66, "band_gap_eV": 5.63, "least_direct_gap_eV": 5.74, "magnetic_order": "none"}, "structure": {"cell": {"a": 5.609}, "sites": [["Rb", "4a", 0, 0, 0], ["F", "4b", 0.5, 0.5, 0.5]], "relaxed_in": "PBEsol", "starting_structure": "a measured one from the Crystallography Open Database", "before_relaxation": {"space_group": "Fm-3m", "cell": {"a": 5.64}, "sites": [["Rb", "4a", 0, 0, 0], ["F", "4b", 0.5, 0.5, 0.5]]}}, "measured": ["Measured at an unlisted temperature: a = 5.640 Å (Wyckoff, Crystal Structures, volume 1, 1963; COD 9008708). The relaxed volume is 1.6% smaller."], "notes_on_the_results": {"notes": ["Relaxed RbF: space group Fm-3m, 2 atoms in the primitive cell, 22.06 Å³ per atom, 3.93 g/cm³", "Neighbours: Rb has 6 F at 2.80 Å [RbF₆ octahedron]. F has 6 Rb at 2.80 Å. The shortest Rb–Rb distance is 3.97 Å.", "Formation energy: −2.660 eV per atom, from bcc Rb (space group Im-3m) and F₂ molecules.", "Magnetism: no moments survive from a start with parallel spins.", "Band gap (PBEsol): 5.63 eV, indirect, from X to Γ. The least direct gap is 5.74 eV, at Γ."]}, "run_times": {"this_calculation": ["PBEsol single point, 2 runs (2 atoms): 1 s (6×6×6 k-mesh, spin-polarised) and 1 s (1,024 k-points) on 4 vCPUs (Intel Xeon).", "PBEsol relaxation (2 atoms, 6×6×6 k-mesh, 4 steps): 1 s on 4 vCPUs (Intel Xeon).", "PBEsol single point with band energies, 2 runs (2 atoms, 6×6×6 k-mesh): 1 s (bands at 68 k-points) and 1 s (bands at 12 k-points) on 4 vCPUs (Intel Xeon).", "Together these used 20 vCPU-seconds."]}}